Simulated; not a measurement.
{"material": "amorphous SiO₂/largely crystalline HfO₂ with an oxide layer of 50% Mo and 50% Zr", "family": "dipole layers between amorphous silica and largely crystalline hafnia", "design": {"dopant": "Zr", "codopant": "Mo", "share": 50}, "added_cations_1e14_per_cm2": {"Mo": 3.63, "Zr": 3.63}, "method": "Learned potentials made this structure. NEP89 quenched the two films, and PET-MAD relaxed them, and then, with every mass set to 25 u, melted the middle of the stack at 5000 K, held it at 3200 K for 4.5 ps, cooled it to 1400 K in 9 ps and then to 100 K, and relaxed it. r²SCAN at 500 eV (PAW, Γ point, dipole correction) then relaxed it for up to 12 steps, towards 0.12 eV/Å. Atoms tagged 0 stayed where the potentials put them, and those tagged 2 moved as one body. The undoped stacks' and crystalline oxides' values were calculated beforehand in the DFT code, with the same PAW files. A threshold shift is the vacuum step of a blank, which is the same stack with a layer of HfO₂, less this stack's.", "check_against_measurements": "This method missed its check: for six elements, differences between mean shifts were 0.32 V off, where 0.25 was allowed and predicting no change gives 0.44. That supports a large change's direction, and not its size. The other quantities are unchecked. No measured shift was compared for Mo. No measured shift was compared for Zr.", "limits": "There is no silicon channel, gate metal or fixed charge, and the layer was put at the interface by hand. The potentials have no explicit long-range electrostatics. PET-MAD's energies favour large dipoles more than r²SCAN's do, so it probably exaggerates differences between layers. The slab's free faces can set its gap. The melt's height is fixed by an assumed volume for each oxide, which the added thickness mostly repeats.", "note": "This is one small glass. Its step scatters from glass to glass by 0.6 to 1.2 V, depending on the layer, so only the mean of many is a prediction. A state's shares are as the DFT code divides it among the atoms, and another division would give other shares.", "zero_of_the_shifts": "The blank only adds HfO₂ to HfO₂, which should shift nothing, yet its vacuum step lies 0.26 ± 0.05 V from that of the stack with no layer, for an unknown cause. So the zero of these shifts is unsure by about that much, and those from the blank were mostly more negative than the measured ones. This layer's mean shift is negative from the blank and positive from the stack with no layer, so the calculation doesn't show which way it moves a threshold.", "threshold_shift_of_all_cells_V": {"mean": -0.153, "standard_error": 0.071, "cells": 123, "mean_from_the_stack_with_no_layer": 0.115}, "r2SCAN": {"vacuum_step_hafnia_less_silica_eV": -1.299, "slab_gap_eV": 2.413, "highest_filled_state_shares": {"O": 0.94, "Si": 0.0, "Hf": 0.06, "Mo": 0.0, "Zr": 0.0}, "lowest_empty_state_shares": {"O": 0.39, "Si": 0.0, "Hf": 0.03, "Mo": 0.56, "Zr": 0.01}, "threshold_shift_V": -0.346, "largest_force_left_eV_per_angstrom": 0.363, "dopants": {"Mo": {"effective_coordination_number": 3.87, "oxygen_bond_angstrom": 1.774, "share_of_its_oxygens_on_Si": 0.06, "share_of_its_oxygens_on_Hf": 0.38}, "Zr": {"effective_coordination_number": 4.89, "oxygen_bond_angstrom": 2.067, "share_of_its_oxygens_on_Si": 0.29, "share_of_its_oxygens_on_Hf": 0.38}}, "Si_O_Si_bridges": 44, "oxygens_on_one_Si": 8, "O_O_bonds": 0}, "structure_from_the_learned_potentials": {"cell_angstrom": [10.5, 10.5, 30.0], "elements": "O Si Si O O Si Si O O Si O O Si O O O O O Si O O O O O O O O O Si O O Si O O O Si Si O O O Si O O O Si O O Si O O Si Si Si O Si O O O O Si O O Si Si Si O Si Si O O O O O O Hf O Hf Hf O O O O Hf Hf O Hf O O O O O O Hf Hf O O Hf Hf O O Hf O O Hf Hf O O O O Hf Hf O O Hf O O Hf O O O O O Hf O O Hf O Hf O Hf O O O O Hf O O O Hf O O O O Hf Mo O Zr O O Mo O Mo O O O Zr Mo O O O O Zr O O O O O O Zr O O O", "tags": "0111010000010110100011110101010100000000111101111010001110010101110110011122112221212211122212112211221222211112112111221212121112222212112211211111111111111111111111111111", "positions_angstrom": [[0.079, 10.281, 7.658], [5.919, 9.326, 14.263], [7.937, 5.58, 10.69], [0.848, 3.613, 9.804], [1.404, 2.57, 7.454], [7.235, 3.221, 9.074], [5.028, 10.358, 7.022], [2.867, 2.865, 5.344], [10.083, 4.404, 7.677], [9.795, 4.608, 6.066], [2.537, 8.238, 8.426], [8.803, 2.949, 9.447], [1.362, 2.436, 5.832], [8.607, 8.714, 11.48], [5.602, 0.188, 11.213], [9.0, 10.304, 5.499], [7.431, 6.155, 12.121], [5.268, 10.115, 8.601], [1.043, 3.939, 8.254], [8.203, 4.44, 5.715], [8.531, 9.191, 8.925], [4.993, 8.74, 13.055], [10.1, 2.511, 11.791], [0.506, 8.684, 10.331], [4.459, 1.349, 6.718], [10.361, 10.356, 12.436], [0.972, 0.906, 5.442], [3.826, 9.03, 10.652], [0.024, 10.211, 6.02], [9.348, 4.874, 11.09], [4.045, 9.175, 6.489], [6.438, 1.532, 11.424], [6.815, 3.069, 7.498], [0.403, 8.743, 5.499], [2.076, 5.134, 7.859], [9.358, 0.05, 8.71], [3.682, 5.298, 8.081], [0.218, 3.483, 5.306], [10.279, 6.094, 5.616], [7.656, 1.917, 5.379], [3.648, 8.513, 12.191], [10.311, 7.698, 12.94], [5.091, 9.08, 15.629], [2.433, 4.575, 11.68], [0.621, 7.326, 6.239], [6.949, 4.666, 9.79], [5.753, 2.466, 12.539], [5.235, 9.582, 10.112], [6.316, 8.378, 10.181], [2.228, 7.192, 6.028], [10.243, 8.813, 11.778], [4.264, 2.882, 6.19], [7.805, 0.562, 6.244], [8.265, 0.832, 7.789], [9.522, 1.02, 11.619], [6.381, 2.175, 9.938], [8.338, 6.791, 9.704], [6.435, 10.212, 6.24], [4.238, 3.925, 7.447], [2.839, 5.908, 10.843], [4.31, 6.599, 7.327], [1.514, 6.449, 10.085], [3.308, 7.849, 7.037], [9.904, 3.489, 10.514], [1.152, 7.724, 9.139], [9.866, 0.664, 10.072], [7.058, 3.302, 5.927], [7.907, 8.286, 10.058], [3.376, 6.918, 11.982], [5.545, 3.432, 5.31], [0.199, 7.421, 7.824], [7.943, 1.077, 11.855], [1.651, 7.332, 20.633], [7.302, 8.44, 14.215], [4.211, 3.659, 23.169], [0.329, 3.662, 24.643], [5.415, 8.422, 17.399], [3.183, 7.093, 19.328], [5.626, 5.414, 22.686], [3.097, 5.409, 22.881], [2.771, 0.158, 24.691], [1.389, 8.343, 18.249], [6.874, 1.908, 24.269], [0.432, 5.564, 20.517], [8.348, 5.409, 22.881], [6.875, 8.908, 24.269], [7.075, 9.164, 18.225], [0.685, 1.553, 15.397], [9.612, 7.681, 16.548], [8.02, 7.158, 24.693], [5.58, 3.662, 24.641], [5.624, 1.912, 22.684], [3.417, 3.596, 18.788], [1.626, 8.907, 24.271], [9.392, 3.162, 16.817], [10.073, 1.938, 18.87], [1.625, 5.408, 24.272], [4.212, 7.159, 23.17], [1.044, 4.388, 14.224], [6.376, 3.647, 15.514], [1.625, 1.908, 24.269], [0.33, 0.162, 24.642], [1.173, 9.33, 15.54], [9.463, 3.659, 23.169], [9.462, 7.161, 23.169], [0.329, 7.164, 24.645], [0.375, 1.913, 22.685], [7.452, 1.859, 18.769], [9.635, 0.141, 20.931], [8.601, 3.545, 18.996], [5.897, 5.328, 20.684], [3.098, 8.908, 22.881], [4.061, 3.817, 16.905], [5.539, 5.112, 17.046], [8.021, 0.158, 24.692], [10.055, 3.638, 20.864], [8.176, 0.029, 19.242], [2.254, 2.284, 19.881], [2.77, 7.156, 24.694], [3.097, 1.911, 22.88], [7.211, 3.719, 20.499], [8.347, 8.91, 22.881], [3.313, 0.353, 19.452], [2.771, 3.658, 24.695], [3.997, 9.041, 18.794], [9.461, 0.16, 23.168], [6.966, 0.252, 20.695], [5.899, 1.92, 20.509], [9.701, 7.092, 21.109], [4.21, 0.16, 23.168], [5.579, 0.163, 24.642], [0.376, 5.414, 22.687], [8.348, 1.91, 22.879], [5.579, 7.162, 24.644], [0.276, 8.801, 20.56], [0.376, 8.912, 22.685], [6.706, 6.918, 16.901], [8.636, 5.497, 14.888], [6.876, 5.408, 24.271], [5.626, 8.912, 22.686], [4.394, 6.826, 20.845], [4.541, 3.626, 21.027], [8.021, 3.658, 24.694], [0.558, 1.716, 20.64], [0.681, 1.838, 17.148], [8.564, 2.779, 14.304], [8.245, 7.022, 18.323], [7.502, 4.63, 17.616], [5.069, 4.835, 18.934], [8.268, 3.852, 15.561], [1.568, 3.289, 17.456], [0.235, 8.957, 17.011], [1.901, 1.952, 12.93], [4.612, 1.832, 18.872], [3.627, 0.978, 14.75], [8.476, 7.063, 13.539], [2.237, 3.673, 13.266], [9.43, 8.692, 19.035], [9.828, 0.006, 17.232], [6.254, 0.412, 14.255], [1.893, 0.666, 17.691], [5.248, 2.13, 14.426], [7.092, 6.645, 19.803], [2.22, 5.214, 19.4], [2.424, 9.297, 12.879], [1.598, 10.37, 20.432], [3.905, 5.473, 9.689], [4.35, 0.465, 21.067], [1.951, 0.259, 14.154], [9.636, 5.487, 18.953], [4.205, 6.748, 17.514], [3.787, 3.717, 14.1]]}, "structure_after_r2SCAN": {"cell_angstrom": [10.5, 10.5, 30.0], "elements": "O Si Si O O Si Si O O Si O O Si O O O O O Si O O O O O O O O O Si O O Si O O O Si Si O O O Si O O O Si O O Si O O Si Si Si O Si O O O O Si O O Si Si Si O Si Si O O O O O O Hf O Hf Hf O O O O Hf Hf O Hf O O O O O O Hf Hf O O Hf Hf O O Hf O O Hf Hf O O O O Hf Hf O O Hf O O Hf O O O O O Hf O O Hf O Hf O Hf O O O O Hf O O O Hf O O O O Hf Mo O Zr O O Mo O Mo O O O Zr Mo O O O O Zr O O O O O O Zr O O O", "tags": "0111010000010110100011110101010100000000111101111010001110010101110110011122112221212211122212112211221222211112112111221212121112222212112211211111111111111111111111111111", "positions_angstrom": [[0.079, 10.281, 7.658], [5.963, 9.061, 14.246], [8.018, 5.538, 10.801], [0.858, 3.571, 9.787], [1.404, 2.57, 7.454], [7.228, 3.208, 9.106], [5.028, 10.358, 7.022], [2.867, 2.865, 5.344], [10.083, 4.404, 7.677], [9.795, 4.608, 6.066], [2.537, 8.238, 8.426], [8.801, 2.887, 9.45], [1.362, 2.436, 5.832], [8.544, 8.852, 11.368], [5.758, -0.003, 11.146], [9.0, 10.304, 5.499], [7.576, 6.063, 12.273], [5.268, 10.115, 8.601], [1.043, 3.939, 8.254], [8.203, 4.44, 5.715], [8.556, 9.146, 8.825], [5.082, 8.577, 12.972], [10.193, 2.41, 11.763], [0.461, 8.587, 10.332], [4.459, 1.349, 6.718], [10.368, 10.241, 12.434], [0.972, 0.906, 5.442], [3.923, 8.837, 10.594], [0.024, 10.211, 6.02], [9.408, 4.769, 11.139], [4.045, 9.175, 6.489], [6.411, 1.431, 11.43], [6.815, 3.069, 7.498], [0.403, 8.743, 5.499], [2.076, 5.134, 7.859], [9.358, 0.05, 8.71], [3.682, 5.298, 8.081], [0.218, 3.483, 5.306], [10.279, 6.094, 5.616], [7.656, 1.917, 5.379], [3.764, 8.268, 12.106], [10.156, 7.563, 12.874], [5.072, 8.631, 15.537], [2.405, 4.44, 11.669], [0.621, 7.326, 6.239], [7.018, 4.655, 9.86], [5.606, 2.167, 12.601], [5.304, 9.439, 10.045], [6.354, 8.209, 9.988], [2.228, 7.192, 6.028], [10.127, 8.713, 11.741], [4.264, 2.882, 6.19], [7.805, 0.562, 6.244], [8.265, 0.832, 7.789], [9.527, 0.946, 11.638], [6.35, 2.179, 9.98], [8.481, 6.744, 9.828], [6.435, 10.212, 6.24], [4.238, 3.925, 7.447], [2.875, 5.758, 10.843], [4.31, 6.599, 7.327], [1.593, 6.421, 10.107], [3.308, 7.849, 7.037], [9.925, 3.401, 10.508], [1.166, 7.68, 9.147], [9.872, 0.595, 10.088], [7.058, 3.302, 5.927], [7.953, 8.242, 9.98], [3.566, 6.668, 11.97], [5.545, 3.432, 5.31], [0.199, 7.421, 7.824], [7.956, 1.105, 11.847], [1.875, 6.414, 20.056], [7.358, 8.208, 14.25], [4.449, 2.709, 22.817], [0.567, 2.712, 24.291], [5.531, 7.595, 17.048], [3.526, 5.954, 18.992], [5.864, 4.464, 22.334], [3.335, 4.459, 22.529], [3.009, -0.792, 24.34], [1.414, 7.65, 17.774], [7.113, 0.958, 23.917], [0.647, 4.63, 20.165], [8.586, 4.459, 22.529], [7.114, 7.958, 23.918], [7.201, 8.244, 17.902], [0.597, 0.939, 15.182], [9.578, 7.047, 16.01], [8.258, 6.208, 24.341], [5.818, 2.712, 24.289], [5.862, 0.962, 22.332], [3.688, 2.59, 18.493], [1.864, 7.957, 23.919], [9.58, 2.483, 16.649], [10.375, 1.236, 18.57], [1.863, 4.458, 23.92], [4.45, 6.209, 22.818], [1.023, 3.872, 14.177], [6.661, 3.22, 15.113], [1.863, 0.958, 23.917], [0.568, -0.788, 24.291], [1.16, 8.777, 15.17], [9.701, 2.709, 22.817], [9.7, 6.211, 22.818], [0.567, 6.214, 24.293], [0.613, 0.963, 22.334], [7.712, 0.945, 18.503], [9.859, -0.776, 20.525], [8.805, 2.689, 18.707], [6.087, 4.392, 20.341], [3.336, 7.958, 22.529], [4.604, 2.67, 16.562], [5.745, 4.357, 16.706], [8.259, -0.792, 24.34], [10.218, 2.726, 20.56], [8.345, -0.944, 18.903], [2.499, 1.34, 19.566], [3.008, 6.206, 24.342], [3.335, 0.961, 22.528], [7.37, 2.815, 20.176], [8.585, 7.96, 22.529], [3.52, -0.642, 19.124], [3.009, 2.708, 24.343], [4.155, 8.007, 18.53], [9.699, -0.79, 22.816], [7.168, -0.715, 20.385], [6.14, 0.946, 20.176], [9.963, 6.176, 20.77], [4.449, -0.79, 22.816], [5.817, -0.787, 24.29], [0.614, 4.464, 22.335], [8.586, 0.96, 22.527], [5.817, 6.212, 24.293], [0.485, 7.86, 20.159], [0.614, 7.962, 22.333], [6.871, 6.124, 16.43], [8.922, 4.833, 14.716], [7.114, 4.458, 23.919], [5.864, 7.962, 22.334], [4.602, 5.893, 20.606], [4.747, 2.684, 20.594], [8.259, 2.708, 24.342], [0.792, 0.774, 20.314], [0.889, 1.163, 16.912], [8.914, 2.114, 14.1], [8.381, 6.128, 17.951], [7.624, 3.881, 17.419], [5.008, 4.215, 18.61], [8.522, 3.203, 15.303], [1.964, 2.519, 17.066], [0.267, 8.286, 16.6], [2.05, 1.634, 12.703], [4.842, 0.833, 18.537], [3.511, 0.545, 14.662], [8.598, 6.762, 13.861], [2.252, 3.353, 13.147], [9.551, 7.731, 18.699], [9.865, -0.728, 17.068], [6.241, 0.14, 14.384], [2.003, -0.133, 17.364], [5.094, 1.769, 14.532], [7.213, 5.764, 19.413], [2.41, 4.17, 19.124], [2.435, 8.937, 12.693], [1.816, 9.443, 20.112], [3.933, 5.354, 9.679], [4.563, -0.497, 20.714], [1.894, -0.094, 13.875], [9.829, 4.614, 18.631], [4.342, 5.9, 16.987], [3.732, 3.474, 14.074]]}, "run_times": ["melt and quench of 2 cells with the learned potential PET-MAD, 64 runs (172 atoms): 2,144 to 6,633 s each on 4 vCPUs (AMD EPYC, Intel Xeon).", "r²SCAN relaxation, 127 runs (172 atoms): 118 to 975 s each on 16 vCPUs (AMD EPYC, Intel Xeon).", "HSE06 single point, 4 runs (172 atoms): 532 to 841 s each on 16 vCPUs (AMD EPYC)."]}